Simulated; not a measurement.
{"what": "The passage of one Zr atom through monolayer 1H-WS₂ with one W vacancy.", "series": ["Metals through monolayer 1H-WS₂ with one W vacancy (the metal changes)", "Zr through openings in monolayer 1H-WS₂ (the opening changes)", "Zr through sheets with one metal vacancy (the sheet changes)"], "method": "Plane-wave PAW DFT in our DFT code, with a smooth cutoff about 330 eV, Gaussian smearing of 0.01 eV, a dipole correction and a search for lower electronic states at each minimum and top. Structures, and every value that names no other method, are from r²SCAN+rVV10 on Γ alone, at its own lattice constant. The values of HSE06+rVV10, rev-vdW-DF2, RPBE are single points at those structures, and not their own minima or saddles. HSE06's rVV10 has our DFT code's own fitted damping. RPBE has no dispersion. Each value under energies includes the change that r²SCAN+rVV10 gave on a Γ-centred 3×3 k-mesh. The periodic cell is neutral, with one guest, and the sheet free-standing, with no substrate, metal film or field. Energies are static, with no zero-point or thermal terms, and with collinear spin and no spin–orbit coupling.", "search": "The learned potential PET-MAD-S 1.6 proposed the structures: it dropped the atom on up to ten spots of each face (or of one, where they're alike) and put it at 16 random places in the sheet, all within 2.4 Å of the defect's middle, and relaxed 4 ways through, of which 1 had its minima relaxed in DFT. The minima and tops given here were then relaxed in r²SCAN+rVV10, with every atom free and the cell fixed, the tops by a climbing elastic band. The atom was also dropped into the widest channel in r²SCAN+rVV10 itself. The path is the lowest over all those hops, which may be joined through copies by symmetry. Hops that looked far lower than the highest weren't climbed. No path was tried on which the atom stays behind in place of one of the sheet's, so a lower route may exist.", "lab_check": "The barriers are unchecked, as we found no measured one for a metal's passage through a known opening. Against related measurements, mostly on supported sheets or bulk crystals, r²SCAN+rVV10 missed two of our marks. Taking a top under the free atom's energy plus 0.3 eV as passable, it gave 4 of 5 reported outcomes (3 of them inferred with DFT's help), but not the only one that was blocked, Au at bilayer silica. For K on graphene it gave a binding 46% (0.46 eV) stronger, and a height just over 7% lower, than those on graphite, against marks of 25% and 7%. It met our marks on 6 bond lengths in graphene's holes (1.2% off on average; 4 are EXAFS fits of N-doped carbon powders) and on adatoms' sites and magnetism (5 of 6 right, but not Co's site).", "known_errors": "The search can miss a lower path or minimum. A second one, with other random starts and twice the effort, moved 5 of 58 random cases' barriers by over 0.1 eV: one down by 0.4 eV (53%), and four up by 8 to 14%. Another learned potential led DFT to a barrier over 0.1 eV lower in 2 of 27 (by 4 to 5%), and to such a deeper minimum in 1 of 28 (by 7% of its binding). Cells about twice as large moved 10 barriers by 0.05 eV on average (1.5% of their mean, but 45% of the smallest), and their binding energies by up to 7%, though the cases that depend most on the k-mesh weren't among them. In 4 cases VASP, on the same structures, differed by up to 0.02 eV in the barrier (at most 8%) and up to 0.13 eV in the binding energy (29% of that one).", "definitions": "A minimum counts if the guest has pulled none of the sheet's atoms from its place and lies within 3.2 Å of the defect's axis, or else only where no other was found. A landing is the lowest such one that an atom dropped from that side relaxed into, which can lie within the sheet, or at which the proposed paths stopped at over 2.1 Å from the middle on that side, if the way from there has the same top. A barrier is the path's top over that landing, so it leaves out the energy to get away again afterwards. The binding energy is the free atom's and the empty sheet's, less that of the deepest minimum that counts, which needn't lie on the path. A height is over the sheet's middle plane, as that lies about the atom. The solid metal is hcp Zr.", "empty_sheet": {"cell": "W26S54", "unstrained_lattice_constant_A": 3.17, "faces_are_alike": true, "widest_straight_channel_radius_to_the_nuclei_A": 1.91, "cell_moment_muB": {"r²SCAN+rVV10": 0.0, "HSE06+rVV10": 0.0, "rev-vdW-DF2": 0.0, "RPBE": 0.0}, "highest_filled_and_lowest_empty_level_from_the_upper_vacuum_eV": {"r²SCAN+rVV10": [-5.85, -5.22], "HSE06+rVV10": [-6.18, -5.13]}, "about": "This is the lowest form that was found from starts near the plain cut. One whose atoms have hopped to other sites could be lower.", "largest_move_as_the_opening_relaxed_A": 0.09}, "free_atom_moment_muB": {"r²SCAN+rVV10": 4.0, "HSE06+rVV10": 4.0, "rev-vdW-DF2": 2.0, "RPBE": 2.0}, "outcome": "From above the atom relaxes as far as it does from below, so no barrier was found on the way in. What holds it back is the depth of its minimum. In r²SCAN+rVV10 the opening holds the atom 11.2 eV more tightly than the perfect sheet does, so getting away costs more than passing.", "energies": {"barrier_from_above_eV": {"r²SCAN+rVV10": 0.0}, "binding_energy_eV": {"r²SCAN+rVV10": 13.46, "HSE06+rVV10": 14.46, "rev-vdW-DF2": 13.33, "RPBE": 12.22}, "deepest_minimum_over_the_solid_metal_eV": {"r²SCAN+rVV10": -7.51}, "deepest_minimum_over_an_adatom_on_the_perfect_sheet_eV": {"r²SCAN+rVV10": -11.24, "HSE06+rVV10": -12.12, "rev-vdW-DF2": -10.83, "RPBE": -10.46}}, "agreement": {"binding_energy": "The 4 functionals span 2.24 eV (17% of r²SCAN+rVV10's value), and agree on the sign."}, "landing_from_above": {"height_A": -0.0, "nearest_neighbours_A": {"S": [2.51, 2.51, 2.51, 2.51, 2.53, 2.53], "W": [3.21, 3.21, 3.24, 3.25, 3.26, 3.26]}, "guest_hirshfeld_moment_muB": 0.0, "guest_bader_charge_e": 1.91, "largest_move_of_a_sheet_atom_A": 0.07, "cell_moment_muB": {"r²SCAN+rVV10": 0.0, "HSE06+rVV10": 0.0, "rev-vdW-DF2": 0.0, "RPBE": 0.0}, "highest_filled_and_lowest_empty_level_from_the_upper_vacuum_eV": {"r²SCAN+rVV10": [-5.83, -5.59], "HSE06+rVV10": [-6.07, -5.52]}}, "structures": {"about": "Cartesian positions in Å, from r²SCAN+rVV10, of the guest and of 24 of the sheet's atoms about its way.", "cell": [[14.265, 8.236, 0.0], [-14.265, 8.236, 0.0], [0.0, 0.0, 17.0]], "empty": ["W 3.18 -0.07 0.00", "S 4.80 -0.94 1.56", "S 4.80 -0.94 -1.56", "S -3.12 1.80 1.54", "S -3.12 1.80 -1.54", "S 1.66 -0.96 1.56", "S 1.66 -0.96 -1.56", "W -1.53 2.79 0.00", "S 0.00 1.92 1.56", "S 0.00 1.91 -1.56", "S -1.59 4.62 -1.56", "W 1.53 2.79 0.00", "S 3.12 1.80 1.54", "S 3.12 1.80 -1.54", "S 1.59 4.62 1.56", "S 1.59 4.62 -1.56", "W -1.65 -2.72 0.00", "S 0.00 -3.61 1.54", "S 0.00 -3.61 -1.54", "W 1.65 -2.72 0.00", "S 3.21 -3.69 -1.56", "W -3.18 -0.07 0.00", "S -1.66 -0.96 1.56", "S -1.66 -0.96 -1.56"], "landing_from_above": ["Zr 0.02 0.01 0.00", "W 3.23 -0.01 0.00", "S 4.80 -0.93 1.56", "S 4.80 -0.93 -1.56", "S -3.16 1.83 1.55", "S -3.16 1.83 -1.55", "S 1.70 -0.98 1.58", "S 1.70 -0.99 -1.58", "W -1.59 2.83 0.00", "S 0.00 1.96 1.58", "S 0.00 1.96 -1.58", "S -1.59 4.64 -1.57", "W 1.60 2.80 0.00", "S 3.17 1.83 1.56", "S 3.17 1.83 -1.56", "S 1.60 4.62 1.56", "S 1.60 4.62 -1.56", "W -1.65 -2.79 0.00", "S 0.00 -3.65 1.55", "S 0.00 -3.65 -1.55", "W 1.65 -2.79 0.00", "S 3.22 -3.70 -1.57", "W -3.25 -0.04 0.00", "S -1.70 -0.98 1.57", "S -1.70 -0.98 -1.57"]}, "run_times": ["relaxation with r²SCAN+rVV10 in our DFT code (3 atoms): 5 s on 8 vCPUs (AMD EPYC).", "starting structures, relaxed by the learned potential PET-MAD-S 1.6 (80 atoms): 46 s on 4 vCPUs (AMD EPYC).", "r²SCAN+rVV10 relaxations in our DFT code, with searches for lower electronic states, 25 runs (80 to 81 atoms): 65 to 1,301 s each on 16 vCPUs (AMD EPYC, Intel Xeon).", "a search for resting places and paths, by the learned potential PET-MAD-S 1.6 (81 atoms): 261 s on 8 vCPUs (Intel Xeon).", "single points in our DFT code, with searches for lower electronic states, by r²SCAN+rVV10, rev-vdW-DF2, RPBE, 3 runs (1 to 81 atoms): 140 to 944 s each on 16 vCPUs (AMD EPYC, Intel Xeon).", "HSE06+rVV10 single point in our DFT code, started from r²SCAN+rVV10's, with searches for lower electronic states (81 atoms): 43 s on one H100.", "HSE06+rVV10 single point in our DFT code, started from r²SCAN+rVV10's, with searches for lower electronic states, 2 runs (1 to 80 atoms): 24 to 31 s each on one H200.", "r²SCAN+rVV10 single points of the free atom in our DFT code, from 2 starts of its spin, with searches for lower electronic states (1 atoms): 160 s on 8 vCPUs (Intel Xeon).", "rev-vdW-DF2 single points of the free atom in our DFT code, from 2 starts of its spin, with searches for lower electronic states (1 atoms): 64 s on 8 vCPUs (AMD EPYC).", "RPBE single points of the free atom in our DFT code, from 2 starts of its spin, with searches for lower electronic states (1 atoms): 135 s on 8 vCPUs (Intel Xeon).", "HSE06+rVV10 single points of the free atom in our DFT code, from 2 starts of its spin, with searches for lower electronic states (1 atoms): 110 s on 8 vCPUs (AMD EPYC).", "r²SCAN+rVV10 relaxation of the solid metal in our DFT code (2 atoms): 32 s on 8 vCPUs (Intel Xeon)."]}